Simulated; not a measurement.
{"formula": "Tl2PuBrCl4", "space_group": "R-3m", "property": "orbital make-up of the electronic states", "method": {"name": "r²SCAN+rVV10, with Löwdin's projections of the states", "program": "our DFT code", "known_error": "In our tests on 61 crystals, our DFT code and VASP agreed within 0.05 eV on a centre and 1 point on a share nine times in ten, but another choice of orbitals often changes a share by 10 to 60% of itself, and typically moves a centre by 0.1 eV, or by 0.3 for an early metal's d and 0.7 for a metal's p."}, "notes": ["Our DFT code projects the states on free atoms' orbitals, made orthogonal by Löwdin's method, and our own script averages over energy, so counts and shares are approximate.", "A shell's centre is the mean energy of the middle 80% of its filled states, over all its element's atoms, and its marks are the means around their 10% and 90% points. Its count includes its share of the bonds, so a formally empty shell has one too.", "Energies are from the valence-band top, and states are counted down to −12 eV, or −17 for Tl 6s, Tl 6p, Pu 6d, Br 4p and Cl 3p. A shell may have gaps between its marks, so its centre is a mean and needn't be a level. Weight in a distant band can pull a mark far out, and the centre too.", "In reality the 5f states of Pu are much changed by spin–orbit coupling and by correlation, which are left out, so their figures are only a rough guide.", "The shares of the highest filled and the lowest empty state are means over any states that are degenerate with them. Those within 0.3 eV can differ, since a flatter band nearby can outweigh that state.", "The rest of the states lies in shells that aren't named, such as most elements' outer s, or in no orbital, as between the atoms. Most metals' empty p shells aren't projected on, so their neighbours' counts and shares take in part of that weight.", "The d shell of Pu is wide enough to take in part of the neighbours' states, so its weight in the filled states can be too high.", "These states are calculated without spin–orbit coupling, which would split Br 4p and Tl 6p.", "The remaining notes are on the crystal's structure and ground state.", "A partly filled 5f shell has several states in r²SCAN, and a calculation can end in one that is up to 0.1 eV per atom above the lowest, with another gap and another ranking of the magnetic orders.", "r²SCAN+rVV10 can choose the wrong magnetic order, or give one to a crystal that really has none."], "caution": "The crystal's structure or ground state is in some doubt; see the notes after the results.", "structure": {"cell": {"a": 4.891, "c": 35.386}, "sites": [["Tl", "6c", 0, 0, 0.2161], ["Pu", "3a", 0, 0, 0], ["Br", "3b", 0, 0, 0.5], ["Cl", "6c", 0, 0, 0.0765], ["Cl", "6c", 0, 0, 0.3532]], "relaxed_in": "r²SCAN+rVV10", "starting_structure": "a calculated one from the Alexandria database"}, "values": {"filled_shells": {"Tl 6s": {"electrons_per_atom": 2.0, "centre_eV": -4.05, "lower_mark_eV": -5.4, "upper_mark_eV": -1.1}, "Tl 6p": {"electrons_per_atom": 0.7, "centre_eV": null, "lower_mark_eV": null, "upper_mark_eV": -1.8}, "Pu 6d": {"electrons_per_atom": 1.7, "centre_eV": null, "lower_mark_eV": null, "upper_mark_eV": -2.9}, "Pu 5f": {"electrons_per_atom": 5.3, "centre_eV": -0.67, "lower_mark_eV": -2.2, "upper_mark_eV": -0.1}, "Br 4p": {"electrons_per_atom": 5.4, "centre_eV": -2.11, "lower_mark_eV": -4.0, "upper_mark_eV": -1.1}, "Cl 3p": {"electrons_per_atom": 5.3, "centre_eV": -3.37, "lower_mark_eV": -5.0, "upper_mark_eV": -2.2}}, "shares_within_0.3_eV_of_the_valence_band_top_percent": {"Pu 5f": 96, "Cl 3p": 4, "the rest": 1}, "shares_within_0.3_eV_of_the_conduction_band_bottom_percent": {"Pu 5f": 93, "Cl 3p": 5, "the rest": 2}, "shares_of_the_highest_filled_state_percent": {"Pu 5f": 89, "Cl 3p": 10, "the rest": 1}, "shares_of_the_lowest_empty_state_percent": {"Pu 5f": 95, "Cl 3p": 4, "the rest": 1}}, "ground_state": {"method": "r²SCAN+rVV10", "program": "our DFT code", "energy_above_hull_meV_per_atom": 59, "magnetic_order": "antiferromagnetic", "kind_of_order_is_decided_in_this_method": false}, "notes_on_the_results": {"notes": ["Part of Tl 6p lies far down, among the s bands, which pull its lower mark down to −14.8 eV, and can pull its centre too, which comes out at −4.81 eV, so neither is given as a value.", "Part of Pu 6d lies far down, among the s bands, which pull its lower mark down to −15.6 eV, and can pull its centre too, which comes out at −6.76 eV, so neither is given as a value.", "The remaining notes are on the crystal's structure and ground state.", "The crystal's relaxation began in space group C2/m with 8 atoms in the primitive cell, and ended within 0.03 Å of the higher symmetry of space group R-3m.", "The crystal's strongest bonds, judged by their lengths, formed layers before its relaxation, and now form a three-dimensional network.", "The ground state's moments on plutonium are the spins alone, without the orbital moments that spin–orbit coupling brings. The real moments on plutonium, and their order, may be quite different, or they may vanish.", "r²SCAN puts the filled 5f levels of plutonium too high and the empty ones too low, so the real gap may be much wider than r²SCAN's, as it was by 1.5 to 2 eV in our tests of three dioxides. The ground state leaves out spin–orbit coupling, which may narrow or close its gap."]}, "run_times": {"this_property": ["Our DFT code, r²SCAN+rVV10 single point with density of states (16 atoms, 7×7×7 k-mesh, 13×13×13 k-mesh for the density of states, spin-polarised): 9.1 min on 16 vCPUs (Intel Xeon)."]}}